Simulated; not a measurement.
{"formula": "Li2AgPaSe4", "space_group": "P2/m", "property": "electric field gradients and quadrupole couplings", "method": {"name": "r²SCAN", "program": "dft", "known_error": "In our tests on 74 crystals, 83 quadrupole couplings of various elements lay typically 10% from the measured ones, and within 25% four times in five, though small ones can be far off."}, "notes": ["The gradients are for atoms at rest. Vzz is the tensor's principal value of largest size. A coupling is the size of eQVzz/h, for the isotope's tabulated quadrupole moment Q (Stone, IAEA, INDC(NDS)-0833, 2021). A site's number counts its element's sites in the structure's order.", "Spin–orbit coupling is left out, which can move the gradients at and beside Pa. In our tests it moved some heavy elements' by next to nothing, and Bi's in Bi₂Se₃ by over half.", "The remaining notes are on the crystal's structure and ground state.", "Few compounds of Pa have been made, so a missing competing phase is likelier than usual.", "The ground state's two gaps alone don't show whether spin–orbit coupling has inverted the bands.", "r²SCAN puts Cu's and Ag's filled d levels too high, so such a compound's gap is typically 0.6 to 1.1 eV too narrow, and can close.", "With spin–orbit coupling a gap in r²SCAN is usually too narrow, unless the bands are inverted, so it needn't be nearer the real one than the gap without."], "caution": "Some of these results are doubtful; see the notes after them.", "structure": {"cell": {"a": 6.654, "b": 4.139, "c": 6.836, "beta": 107.91}, "sites": [["Li", "1a", 0, 0, 0], ["Li", "1e", 0.5, 0.5, 0], ["Ag", "1f", 0, 0.5, 0.5], ["Pa", "1g", 0.5, 0, 0.5], ["Se", "2m", 0.2586, 0, 0.7534], ["Se", "2n", 0.2606, 0.5, 0.2493]], "relaxed_in": "r²SCAN", "starting_structure": "a calculated one from the Alexandria database"}, "values": {"sites": {"Li1": {"Vzz_1e21_V_per_m2": -0.09, "asymmetry": 0.15, "Vzz_axis": "towards a neighbouring Se", "isotope": "7Li", "quadrupole_coupling_size_MHz": 0.087, "highest_NQR_line_MHz": 0.044}, "Li2": {"Vzz_1e21_V_per_m2": 0.016, "asymmetry": 0.21, "Vzz_axis": "at 67° to its shortest bond (to Se)", "isotope": "7Li", "quadrupole_coupling_size_MHz": 0.015, "highest_NQR_line_MHz": 0.008}, "Ag": {"Vzz_1e21_V_per_m2": 1.39, "asymmetry": 0.88}, "Pa": {"Vzz_1e21_V_per_m2": null}, "Se1": {"Vzz_1e21_V_per_m2": -6.9, "asymmetry": 0.04}, "Se2": {"Vzz_1e21_V_per_m2": -0.43, "asymmetry": 0.66}}}, "ground_state": {"method": "r²SCAN", "program": "dft", "energy_above_hull_meV_per_atom": 35, "magnetic_order": "none"}, "notes_on_the_results": {"notes": ["In 10²¹ V/m², Vzz comes out as −26.8 (asymmetry 0.69) at Pa. That isn't given as a value, since the f shell may be partly filled, and this calculation can't be relied on for which of its orbitals are filled.", "Where the asymmetry is near 1, Vzz's sign and axis say little."]}, "run_times": {"this_property": ["r²SCAN single point with electric field gradients (8 atoms, 224 k-points): 24 s on 4 vCPUs (Intel Xeon)."]}}